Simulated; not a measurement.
{"formula": "Cs2MgCl4", "space_group": "Pnma", "property": "band gap", "method": {"name": "HSE06, without phonons or spin–orbit coupling, but for the values that name the coupling", "program": "dft"}, "notes": ["Coordinates of k are in the reciprocal axes of the conventional cell.", "The remaining notes are on the crystal's structure and ground state.", "A real form can lie above another if it is made at high pressure or temperature. DFT can also misrank two forms, as r²SCAN puts rutile above anatase, and hcp Co above bcc."], "caution": "The crystal's structure or ground state is in some doubt; see the notes after the results.", "values": {"band_gap_eV": 6.51, "gap_type": "direct", "valence_top_at": "Γ", "conduction_bottom_at": "Γ", "least_direct_gap_eV": 6.51, "band_gap_with_spin_orbit_eV": 6.5}, "structure": {"cell": {"a": 9.783, "b": 7.346, "c": 12.96}, "sites": [["Cs", "4c", 0.0234, 0.25, 0.1749], ["Cs", "4c", 0.3628, 0.25, 0.9046], ["Mg", "4c", 0.2673, 0.25, 0.5776], ["Cl", "4c", 0.0032, 0.25, 0.9015], ["Cl", "4c", 0.1881, 0.25, 0.4087], ["Cl", "8d", 0.1722, -0.0049, 0.6534]], "relaxed_in": "r²SCAN+rVV10", "starting_structure": "a measured one from the Crystallography Open Database"}, "ground_state": {"method": "r²SCAN+rVV10", "program": "dft", "energy_above_hull_meV_per_atom": 30, "band_gap_eV": 5.78, "magnetic_order": "none"}, "notes_on_the_results": {"notes": ["The valence bands are as high at a point near k = (0.33, 0, 0), to within 0.01 eV.", "The gap with spin–orbit coupling is HSE06's, less the 0.01 eV that the coupling takes from the gap in r²SCAN on this structure.", "The remaining notes are on the crystal's structure and ground state.", "Another structure of this formula, one built by analogy with a form of Cs₂CaCl₄, in space group I4/mmm, lies 28 meV per atom below the crystal."], "on_the_method": {"known_error": "In our tests on 19 halides to which it gave over 6 eV, HSE06 was 2 eV narrower than the measured gap on average."}}, "run_times": {"this_property": ["HSE06 single point with band energies (28 atoms, 8 k-points, bands at 5 k-points): 53 s on 32 vCPUs (AMD EPYC).", "r²SCAN single point (28 atoms, 12 k-points): 28 s on 4 vCPUs (AMD EPYC).", "r²SCAN single point (28 atoms, 54 k-points): 20 s on 16 vCPUs (AMD EPYC).", "r²SCAN single point with band energies, 2 runs (28 atoms, 12 k-points): 14 s (bands at 11 k-points) and 33 s (bands at 48 k-points) on 16 vCPUs (AMD EPYC).", "r²SCAN+SOC single point with band energies (28 atoms, 12 k-points, with a search for the band edges over many further k-points): 36 s on 16 vCPUs (AMD EPYC).", "Together these used 58 vCPU-minutes.", "Of these, the runs added for a study of the band edges with spin–orbit coupling (methods run: r²SCAN, r²SCAN+SOC) used 29 vCPU-minutes.", "A calculation may also rest on runs that weren't added for it."]}}